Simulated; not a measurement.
{"formula": "LaIr2B2C", "space_group": "I4/mmm", "property": "surface energy and work function", "of": {"face": "(1 1 2)", "termination": "B, with LaIr2C at 0.70 Å beneath it as cut"}, "method": {"name": "r²SCAN on a slab", "program": "dft", "known_error": "In our r²SCAN tests, work functions were 0.2 eV too low on average and up to 0.7 (37 faces of 16 crystals), and five elements' mean surface energies within 21% of measurement; compounds' are untested."}, "notes": ["The surface stress is rough: in our test on one face of a metal, it went from 0.8 to 1.9 N/m with the mesh and the thickness.", "The cut breaks 12.3 Ir–B (2.23 Å), 12.3 La–Ir (3.26 Å), 6.2 Ir–Ir (2.74 Å), 6.2 La–C (2.74 Å) and 6.2 La–La (3.87 Å) bonds per nm², besides 18.5 La–B (3.13 to 3.73 Å) contacts, for the two new faces together.", "The slab is bare and stoichiometric. A learned potential (PET-OMat) chose its cut and starting positions, from which r²SCAN relaxed it. A reconstruction may have been missed, and no other thickness was tried.", "The values leave out spin–orbit coupling."], "values": {"surface_energy_J_per_m2": 1.58, "work_function_eV": 4.04, "tensile_surface_stress_averaged_over_directions_N_per_m": 2.0, "outer_atoms_move_out_from_slab_middle_A": {"B": -0.4}}, "structure": {"cell": {"a": 3.875, "c": 10.494}, "sites": [["La", "2a", 0, 0, 0], ["Ir", "4d", 0, 0.5, 0.25], ["B", "4e", 0, 0, 0.3555], ["C", "2b", 0, 0, 0.5]], "relaxed_in": "r²SCAN", "starting_structure": "a calculated one from the Materials Project", "slab": {"atoms": 30, "thickness_A": 12.1, "surface_cell": {"a": 5.48, "b": 5.92, "gamma": 90.0}}}, "ground_state": {"method": "r²SCAN", "program": "dft", "energy_above_hull_meV_per_atom": 68, "magnetic_order": "none"}, "run_times": {"this_property": ["The learned potential PET-OMat, first guess at the structure, which DFT may not use (6 atoms): 9 s on 4 vCPUs (AMD EPYC).", "The learned potential PET-OMat, screening and relaxations of candidate slabs, 3 runs (at most 112 atoms): from 36 s (1 face) to 3.3 min (12 faces) on 16 vCPUs, summing to 5.0 min.", "r²SCAN relaxation in a fixed cell, 4 runs (cell with vacuum, 5 steps): from 16 s (18 atoms, 100 k-points) to 83 s (60 atoms, 28 k-points) on 16 vCPUs (AMD EPYC), summing to 2.7 min.", "r²SCAN single point, 5 runs: from 16 s (18 atoms, 196 k-points, cell with vacuum) to 83 s (60 atoms, 60 k-points, cell with vacuum) on 16 vCPUs (AMD EPYC), summing to 3.2 min.", "r²SCAN single point, 3 runs (6 atoms): from 34 s (2,400 k-points) to 61 s (2,700 k-points) on 4 vCPUs (AMD EPYC), summing to 2.2 min.", "Together these used 3.1 vCPU-hours.", "These runs were for 4 cuts of its faces together."]}}